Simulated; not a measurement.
{"step": "Ir(Me-amd)* → Ir* + Me-amd*", "abbreviations": {"Me-amd": "N,N'-dimethylacetamidinate, C4H9N2"}, "face": "IrSi(011)", "about": "Part of a network of reactions for the thermal atomic layer deposition of IrSi on itself. The slab was cut from the crystal at rev-vdW-DF2's lattice (a = 5.556, b = 3.295, c = 6.265 Å), and is 7.4 Å thick, with its lowest 50% of atoms held and Si outermost. In rev-vdW-DF2 it had the lowest surface energy, by only 1 to 3%, of 38 endings of 9 low-index faces that aren't polar, each in its smallest cell, at chemical potentials midway between those of the film's equilibria with its two neighbouring solids. In rev-vdW-DF2's tests of this slab with Cl, CO and an adatom, a finer k-mesh than the energies' moved an energy of adsorption by up to 0.03 eV (1.6%), and more held layers by 0.07 eV (4.1%), where the percentages are of those energies' mean size.", "method": "Plane-wave PAW DFT in our DFT code. rev-vdW-DF2 made the structures and vibrations, from starts that learned potentials proposed, and r²SCAN+rVV10, optB88-vdW and RPBE are single points on those structures. optB88-vdW is close kin to rev-vdW-DF2, so their agreement shows little, and RPBE has no dispersion, so it binds large fragments too weakly. A star marks what is adsorbed. Each fragment is alone in its cell on a clean face, where a film that grows is crowded and rough. Energies are electronic, with no zero-point energy unless they say so. The slab is Ir48Si48, with its lowest 48 atoms held, in a cell of 1.57 nm² by 25 Å, with a dipole correction. Its k-mesh is 2×2 shifted for structures and 2×2 shifted for energies, which are extrapolated from a Gaussian smearing of 0.2 eV. Each energy had a search for lower electronic states. rev-vdW-DF2's also tested for a magnet, and the other methods have spin only where it found one. Wavenumbers are with the slab held still, so by the reduced mass the stretch of a bond to one of its atoms is too low, by up to about half where that atom is much the lighter. Reactants and products are each at their lowest found, and apart, from runs that aren't among those timed here. Atoms count as bonded within 1.22 times the sum of their covalent radii plus 0.1 Å, and hollows of different stacking aren't told apart.", "search": "The learned potential PET-MAD began 32 scans, and refined the lowest, which it also tried at 24 other places. Another learned potential climbed from 32 copies of the lowest tops. DFT tried 3 of the lowest paths, and a lower one may exist. Moves between sites and conformers are taken to be faster than the step. One calculator jumped between all these structures, which is the likely cause of any warning on its trajectory's energy.", "known_errors": ["Against 15 barriers of small molecules on Ru, Rh, Ir and NiAl, derived from measurements (three are those of functionals that match molecular beams, one of them RPBE), the mean absolute error was 0.41 eV (46% of the mean size) in rev-vdW-DF2, 0.50 (55%) in r²SCAN+rVV10, 0.35 (39%) in optB88-vdW and 0.16 (18%) in RPBE. On average rev-vdW-DF2 put the 7 from the gas 0.56 eV (77%) too low, the 5 splittings on the surface 0.29 eV (31%) too low and the 3 recombinations 0.28 eV (22%) too high. In rev-vdW-DF2, 29 differences between them of over 0.2 eV (0.87 on average) were 58% off, and 86% had the right sign. So rev-vdW-DF2 missed our pass mark (0.2 eV and 25%, with differences under 50% off and 85% right in sign). RPBE met it. Trends between faces are barely tested. No measured case had a halogen, a precursor or a large ligand, or was on Mo or a silicide.", "In all 26 whole reactions that were checked against tabulated enthalpies (of metal halides, carbonyls and RuO₄), all four methods put the way from the gaseous precursor to the film too far uphill, by a mean 1.6 to 1.9 eV a molecule (47% to 57% of the mean size). Their spread doesn't show this error, and how it's shared among the steps is unknown.", "A random 162 steps were searched again on PET-MAD alone, about three times as hard and from another seed. In rev-vdW-DF2 its top was over 0.1 eV lower (about 14% of a typical barrier) in 24, and that much higher in 11. Only 10 of the lower ones were converged saddles that lead to the products, and those were at most 0.5 eV lower.", "As a test of the program alone, VASP made r²SCAN+rVV10 single points on the same structures for 1099 steps of smaller fragments without spin. Its barriers differed from our DFT code's by a mean 0.004 eV (0.6% of their mean size), and by at most 0.03."], "outcome": "The top is a saddle that was converged on DFT's forces, with a negative curvature along its mode. DFT relaxations from its two sides gave the structures before and after it. Those could stop at 0.05 eV/Å, so either may be a shelf and no true minimum.", "top_above_the_reactants_eV": {"rev-vdW-DF2": 0.87, "r²SCAN+rVV10": 1.0, "optB88-vdW": 0.82, "RPBE": 0.98, "range": "0.18 eV, 20% of their mean size (0.18 eV without RPBE)"}, "reaction_energy_eV": {"rev-vdW-DF2": 0.34, "r²SCAN+rVV10": 0.4, "optB88-vdW": 0.27, "RPBE": 0.21, "range": "0.19 eV, 62% of their mean size (0.13 eV without RPBE)", "signs": "agree"}, "rates": {"about": "By transition-state theory, at kT/h over the highest in free energy of the top and the two sides, with no tunnelling, diffusion or count of equivalent paths. Where two fragments meet, a constant is per site, and is to be multiplied by both coverages. The adsorbate's atoms vibrate harmonically on a rigid slab, with imaginary modes and those under 50 cm⁻¹ raised to that, which understates the entropy of what is loosely bound.", "°C": [200, 300, 400], "forward": {"rev-vdW-DF2_zero_point_change_to_the_top_eV": -0.02, "rev-vdW-DF2_prefactor_over_the_top_at_300_°C_per_s": "2.6e+12", "log10_rate_constant_per_s": {"rev-vdW-DF2": [3.3, 4.9, 6.1], "r²SCAN+rVV10": [1.9, 3.8, 5.1], "optB88-vdW": [3.9, 5.4, 6.4], "RPBE": [2.2, 4.0, 5.3], "range": [2.0, 1.6, 1.3], "range_without_RPBE": [2.0, 1.6, 1.3]}}, "backward": {"rev-vdW-DF2_zero_point_change_to_the_top_eV": -0.03, "rev-vdW-DF2_prefactor_over_the_top_at_300_°C_per_s": "3.3e+12", "log10_rate_constant_per_s": {"rev-vdW-DF2": [7.2, 8.1, 8.8], "r²SCAN+rVV10": [6.3, 7.4, 8.2], "optB88-vdW": [7.0, 8.0, 8.7], "RPBE": [4.6, 6.0, 7.0], "range": [2.6, 2.1, 1.8], "range_without_RPBE": [0.9, 0.7, 0.6]}}}, "in_rev-vdW-DF2": {"apart": {"Ir(Me-amd)*": "Ir to 4 Ir and 2 Si; N to 1 Si", "Ir*": "Ir to 4 Ir and 2 Si", "Me-amd*": "N to 1 Si (×2)"}, "along_the_path": {"before": {"eV_against_the_top_on_the_structures_mesh": -0.86, "parting_Ir1–N6_Å": 2.08, "bonded": "Ir to 4 Ir and 2 Si; N to 1 Si"}, "top": {"eV_against_the_top_on_the_structures_mesh": 0.0, "parting_Ir1–N6_Å": 3.33, "bonded": "Ir to 4 Ir and 2 Si; N to 1 Ir and 1 Si; N to 1 Si"}, "after": {"eV_against_the_top_on_the_structures_mesh": -0.53, "parting_Ir1–N6_Å": 4.51, "bonded": "Ir to 4 Ir and 2 Si; N to 1 Si (×2)"}}, "at_the_top": {"bonds_to_the_slab_Å": {"Ir1–Si(s)": [2.24, 2.35], "Ir1–Ir(s)": [2.55, 2.69, 2.7, 2.8], "N6–Ir(s)": [2.27], "N6–Si(s)": [2.35], "N12–Si(s)": [1.83]}, "own_bonds_Å": {"C2–N6": 1.47, "N6–C7": 1.35, "C7–C8": 1.5, "C7–N12": 1.34, "N12–C13": 1.47}, "bader_charge_e": -1.5, "bader_charges_e": {"Ir1": -0.91, "C2": 0.31, "N6": -1.1, "C7": 1.0, "C8": 0.02, "N12": -1.39, "C13": 0.31}, "work_function_eV": {"clean": 4.95, "with_it": 3.91}, "d_band_centre_of_the_bonded_atoms_when_clean_eV": -2.11, "largest_move_of_a_slab_atom_Å": 0.61, "wavenumbers_cm-1": "73i 64 82 102 113 127 139 163 167 197 225 232 268 311 355 396 516 568 610 818 948 1003 1017 1082 1091 1114 1130 1154 1341 1363 1370 1405 1415 1425 1431 1437 1451 1456 1488 2913 2926 2955 2978 2997 3005 3006 3021 3086", "structure_Å": "Ir1 0.00 0.00 0.65; C2 2.66 1.87 2.42; H3 1.74 1.68 3.01; H4 3.44 2.27 3.08; H5 2.41 2.63 1.66; N6 3.09 0.64 1.73; C7 3.49 -0.40 2.48; C8 3.85 -0.16 3.92; H9 4.16 -1.08 4.43; H10 4.67 0.57 3.99; H11 3.00 0.26 4.47; N12 3.61 -1.62 1.95; C13 4.19 -2.74 2.70; H14 4.24 -3.61 2.02; H15 5.21 -2.51 3.04; H16 3.55 -3.02 3.56; Si(s) 0.33 -0.08 -1.68; Ir(s) 0.90 -2.28 -0.69; Ir(s) 0.43 2.28 -0.74; Ir(s) 2.44 0.30 -0.42; Ir(s) -1.73 -1.38 -0.62; Si(s) -1.86 1.24 0.45; Si(s) 4.54 1.39 0.03; Si(s) 3.24 -1.90 0.18"}}, "run_times": ["a search for a fragment's poses with the learned potential PET-MAD (112 atoms): 1,417 s on 16 vCPUs (Intel Xeon).", "a search for a step's saddles with the learned potential PET-MAD (112 atoms): 1,672 s on 16 vCPUs (Intel Xeon).", "rev-vdW-DF2 search for a saddle and its ends in our DFT code, with the learned potential PET-MAD choosing the steps, 2 runs (112 atoms): 1,174 to 2,810 s each on 16 vCPUs (Intel Xeon).", "rev-vdW-DF2 relaxation of a slab in our DFT code (96 atoms): 55 s on 16 vCPUs (AMD EPYC).", "rev-vdW-DF2 single point on a slab in our DFT code, with a search for lower electronic states, 3 runs (96 to 112 atoms): 29 to 361 s each on 16 vCPUs (AMD EPYC).", "r²SCAN+rVV10 single point on a slab in our DFT code, with a search for lower electronic states, 2 runs (96 to 112 atoms): 116 to 165 s each on 16 vCPUs (AMD EPYC).", "optB88-vdW single point on a slab in our DFT code, with a search for lower electronic states, 2 runs (96 to 112 atoms): 31 to 43 s each on 16 vCPUs (AMD EPYC).", "RPBE single point on a slab in our DFT code, with a search for lower electronic states, 2 runs (96 to 112 atoms): 21 to 114 s each on 16 vCPUs (AMD EPYC, Intel Xeon).", "searches for saddles and their ends with a learned potential, and not DFT (112 atoms): 47 s on one shared H100.", "rev-vdW-DF2 force constants of an adsorbate by finite differences in our DFT code, 3 runs (112 atoms): 781 to 1,627 s each on 16 vCPUs (AMD EPYC)."]}